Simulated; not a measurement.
{"formula": "AgAu6Zn5", "space_group": "Cmmm", "property": "relaxed structure and formation energy", "method": {"name": "r²SCAN", "program": "dft", "known_error": "On alloys and other crystals with few anions or none in our tests, it missed measured formation enthalpies by 0.05 eV per atom and volumes by 1.5% on average. Its competing phases and elements may have used any of our builds. Put on one zero, their energies agreed within 0.13 meV per atom in nine of ten, but about one magnetic run in fifty ended in another state."}, "notes": ["The values with spin–orbit coupling rest on a further run, with no atom moved. All the others leave it out.", "The hull is built from a list of measured and predicted phases of these elements, in the same method. Most of those were relaxed by a learned potential and then loosely by DFT, which in a few left the potential's cell as it was.", "In our tests the cohesive energies of 22 transition metals missed by 0.4 eV per atom on average, and a compound carries its elements' errors in proportion.", "The states at the Fermi level are averaged over about 0.1 eV.", "A label such as Au1 counts that element's sites, in the structure's order.", "The formation energy is relative to fcc Ag, fcc Au and hcp Zn."], "structure": {"cell": {"a": 4.439, "b": 13.466, "c": 6.407}, "sites": [["Ag", "2a", 0, 0, 0], ["Au", "4l", 0, 0.5, 0.2694], ["Au", "8n", 0, 0.1752, 0.2498], ["Zn", "2d", 0, 0, 0.5], ["Zn", "4i", 0, 0.3435, 0], ["Zn", "4j", 0, 0.3339, 0.5]], "relaxed_in": "r²SCAN", "before_relaxation": {"source": "a calculated one from the Alexandria database", "space_group": "C2/m", "cell": {"a": 4.296, "b": 12.914, "c": 7.175, "beta": 91.06}, "sites": [["Ag", "2a", 0, 0, 0], ["Au", "4i", 0.4995, 0, 0.7269], ["Au", "8j", 0.0002, 0.171, 0.2499], ["Zn", "2c", 0, 0, 0.5], ["Zn", "4g", 0, 0.3415, 0], ["Zn", "4h", 0, 0.3296, 0.5]]}}, "values": {"formation_energy_eV_per_atom": -0.196, "energy_above_hull_meV_per_atom": 13, "cohesive_energy_eV_per_atom": 2.76, "band_gap_eV": 0.0, "states_at_fermi_level_per_eV_per_atom": 0.23, "unenhanced_sommerfeld_coefficient_mJ_per_K2_per_mol_of_atoms": 0.53, "density_g_per_cm3": 14.02, "volume_Å3_per_atom": 15.96, "magnetic_order": "none", "formation_energy_with_spin_orbit_eV_per_atom": -0.2, "band_gap_with_spin_orbit_eV": 0.0, "states_at_fermi_level_with_spin_orbit_per_eV_per_atom": 0.23, "dimensions_of_bonding": 3, "is_polar": false, "nearest_neighbours_Å": {"Au–Zn": 2.67, "Ag–Au": 2.81}, "neighbours": {"Ag": "8 Au (4 at 2.81 and 4 at 2.85 Å) and 6 Zn (4 at 3.06 and 2 at 3.20 Å)", "Au1": "6 Zn (2 at 2.67, 2 at 2.68 and 2 at 2.72 Å), 2 Ag at 2.81 Å and 1 Au at 2.95 Å", "Au2": "7 Zn at 2.67 to 2.85 Å, 1 Ag at 2.85 Å and 6 Au at 3.00 to 3.24 Å", "Zn1": "8 Au (4 at 2.67 and 4 at 2.85 Å), 4 Zn at 3.15 Å and 2 Ag at 3.20 Å", "Zn2": "8 Au (2 at 2.72, 4 at 2.75 and 2 at 2.77 Å) and 2 Ag at 3.06 Å", "Zn3": "8 Au (2 at 2.67, 2 at 2.68 and 4 at 2.74 Å) and 6 Zn (2 at 3.15, 2 at 3.17 and 2 at 3.21 Å)"}, "lowest_mixture_of_other_formulas": [{"formula": "AuZn", "space_group": "P2_13", "share_of_atoms": 0.667, "formation_energy_eV_per_atom": -0.232, "structure_is_by_analogy": true}, {"formula": "AgAu2Zn", "space_group": "P4/mmm", "share_of_atoms": 0.333, "formation_energy_eV_per_atom": -0.162, "structure_is_by_analogy": true}], "energy_above_that_mixture_meV_per_atom": 13}, "notes_on_the_results": {"notes": ["DFT reaches this structure both by itself and after a learned potential has taken the relaxation's first steps. No distortion of lower symmetry was looked for, except any that an order of spins or orbitals brings, so the crystal may be unstable against one.", "The crystal's relaxation began in space group C2/m with 12 atoms in the primitive cell, and ended within 0.03 Å of the higher symmetry of space group Cmmm.", "The AuZn in the mixture lies 10 meV per atom below a measured form, which is in space group Pm-3m (COD 1510322).", "No other structure of this formula was found to lie lower.", "No lower state came from starting with parallel spins."]}, "run_times": {"relaxation_and_ground_state": ["The learned potential PET-MAD, first guess at the structure, which DFT may not use (12 atoms): 16 s on 4 vCPUs (Intel Xeon).", "r²SCAN single point, 3 runs (12 atoms): from 13 s (48 k-points, spin-polarised) to 17 s (162 k-points, light settings) on 4 vCPUs (AMD EPYC), summing to 47 s.", "r²SCAN single point, 2 runs (12 atoms, 162 k-points, spin-polarised, light settings): 9 to 12 s each on 16 vCPUs (AMD EPYC).", "r²SCAN relaxation, 5 runs (12 atoms): from 9 s (72 k-points, 4 steps) to 22 s (192 k-points, 8 steps) on 16 vCPUs (AMD EPYC), summing to 83 s.", "r²SCAN single point with band energies (12 atoms, 216 k-points, bands at 346 k-points): 16 s on 16 vCPUs (AMD EPYC).", "r²SCAN single point with density of states (12 atoms, 108 k-points, 864-point k-mesh for the density of states): 13 s on 16 vCPUs (AMD EPYC).", "r²SCAN+SOC single point with density of states (12 atoms, 108 k-points, 864-point k-mesh for the density of states): 54 s on 16 vCPUs (AMD EPYC).", "Together these used 54 vCPU-minutes."]}}